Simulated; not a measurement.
{"formula": "Ta2Ir2SnGe", "space_group": "Pm", "property": "Bader charges", "method": {"name": "r²SCAN, with Bader's analysis of the density", "program": "our DFT code", "known_error": "In our tests on over 100 crystals, our DFT code's and VASP's mean charges of an element differed by 0.01 e in the median, and by about 0.3 e at most, in perchlorates, where our DFT code's match a calculation with all the electrons."}, "notes": ["Sites are numbered by element in the order of the structure's list, and are given only where an element's atoms differ by 0.05 e or more.", "A Bader charge is not an oxidation state: in a salt it's usually smaller, and in an alloy it also counts how the atoms share the space.", "Our own script averages the atoms' charges, and gives any maximum of the density on a bond between two like atoms of a non-metal or metalloid to those atoms.", "The values leave out spin–orbit coupling.", "The remaining notes are on the crystal's structure and ground state.", "In an intermetallic compound, boride, carbide or silicide of a transition metal, the gap in r²SCAN can be too wide as well as too narrow."], "structure": {"cell": {"a": 10.549, "b": 4.305, "c": 10.559, "beta": 109.48}, "sites": [["Ta", "1a", 0, 0, 0], ["Ta", "1a", 0.2444, 0, 0.7519], ["Ta", "1a", 0.4943, 0, 0.4901], ["Ta", "1a", 0.7496, 0, 0.2475], ["Ta", "1b", 0.1217, 0.5, 0.367], ["Ta", "1b", 0.3703, 0.5, 0.1227], ["Ta", "1b", 0.6263, 0.5, 0.8763], ["Ta", "1b", 0.8696, 0.5, 0.6219], ["Ir", "1a", 0.2437, 0, 0.9993], ["Ir", "1a", 0.4975, 0, 0.7479], ["Ir", "1a", 0.7407, 0, 0.4913], ["Ir", "1a", 0.9994, 0, 0.2437], ["Ir", "1b", 0.12, 0.5, 0.6289], ["Ir", "1b", 0.3699, 0.5, 0.3648], ["Ir", "1b", 0.6289, 0.5, 0.128], ["Ir", "1b", 0.8779, 0.5, 0.878], ["Sn", "1a", 0.4977, 0, 0.9995], ["Sn", "1a", 0.7479, 0, 0.7471], ["Sn", "1a", 0.9969, 0, 0.4966], ["Sn", "1b", 0.3704, 0.5, 0.6206], ["Ge", "1a", 0.2468, 0, 0.2459], ["Ge", "1b", 0.1217, 0.5, 0.8748], ["Ge", "1b", 0.6213, 0.5, 0.3702], ["Ge", "1b", 0.8742, 0.5, 0.123]], "relaxed_in": "r²SCAN", "starting_structure": "a calculated one from the Open Quantum Materials Database"}, "values": {"mean_charges_e": {"Ta": 1.55, "Ir": -1.78, "Sn": 0.38, "Ge": 0.07}, "charges_of_unlike_sites_e": {"Ta1": 1.6, "Ta2": 1.54, "Ta3": 1.55, "Ta4": 1.58, "Ta5": 1.54, "Ta6": 1.57, "Ta7": 1.52, "Ta8": 1.52, "Ir1": -1.72, "Ir2": -1.91, "Ir3": -1.77, "Ir4": -1.71, "Ir5": -1.84, "Ir6": -1.71, "Ir7": -1.77, "Ir8": -1.77}, "mean_basin_volumes_Å3": {"Ta": 14.8, "Ir": 23.6, "Sn": 19.1, "Ge": 16.9}}, "ground_state": {"method": "r²SCAN", "program": "our DFT code", "energy_above_hull_meV_per_atom": 17, "magnetic_order": "none"}, "run_times": {"this_property": ["Our DFT code, r²SCAN single point with Bader charges (24 atoms, 84 k-points): 54 s on 16 vCPUs (Intel Xeon)."]}}